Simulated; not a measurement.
{"formula": "C5H7O2Tl", "space_group": "Iba2", "property": "band gap under pressure", "method": {"name": "r²SCAN+rVV10, from cells of slightly less and more volume with the shape and atoms relaxed, at 0 K", "program": "dft", "known_error": "In our tests of r²SCAN on nine mostly stiff crystals without moments, the gap's dE/d ln V was on average 1.0 eV from the measured one and its dE/dP 7 meV per GPa, though a soft crystal's error per GPa can be many times that."}, "notes": ["Its molecules, chains or layers are only weakly bound to one another, so the modulus, and any slope per GPa, is rough.", "The slopes leave out spin–orbit coupling, which can change them.", "The remaining notes are on the crystal's structure and ground state.", "The gap in r²SCAN+rVV10 is typically 20 to 30% too narrow, by our tests."], "caution": "Some of these results are doubtful; see the notes after them.", "values": {"gap_slope_with_pressure_meV_per_GPa": -145, "gap_slope_with_log_volume_eV": 2.09, "least_direct_gap_slope_with_log_volume_eV": 1.4, "hydrostatic_bulk_modulus_GPa": 14.4}, "structure": {"cell": {"a": 10.941, "b": 20.308, "c": 5.34}, "sites": [["Tl", "8c", 0.1159, 0.2393, 0], ["H", "8c", 0.0086, 0.4276, 0.4585], ["H", "8c", 0.0136, 0.1075, 0.6442], ["H", "8c", 0.0859, 0.0334, 0.5462], ["H", "8c", 0.1126, 0.3941, 0.2443], ["H", "8c", 0.1496, 0.4684, 0.4063], ["H", "8c", 0.1347, 0.0754, 0.822], ["H", "8c", 0.2238, 0.0439, 0.2373], ["C", "8c", 0.1009, 0.0816, 0.6306], ["C", "8c", 0.1059, 0.4203, 0.4219], ["C", "8c", 0.1595, 0.3777, 0.625], ["C", "8c", 0.1912, 0.123, 0.4869], ["C", "8c", 0.2504, 0.4058, 0.7798], ["O", "8c", 0.1188, 0.3198, 0.6413], ["O", "8c", 0.2088, 0.1809, 0.5683]], "relaxed_in": "r²SCAN+rVV10", "starting_structure": "a measured one from the Crystallography Open Database"}, "ground_state": {"method": "r²SCAN+rVV10", "program": "dft", "energy_above_hull_meV_per_atom": 131, "band_gap_eV": 3.12, "band_gap_with_spin_orbit_eV": 3.1, "magnetic_order": "none"}, "notes_on_the_results": {"notes": ["With 2% less and more volume (steps of 0.02 in ln V), and the shape and atoms relaxed, the pressure changes by +0.31 and −0.27 GPa, which is a bulk modulus of 14.4 GPa. Each 1% of volume changes a by 0.12%, b by 0.38% and c by 0.50%.", "The r²SCAN+rVV10 gap changes by −42 meV when squeezed and by +41 meV when stretched, so dE/d ln V is 2.09 eV and dE/dP is −145.2 meV per GPa.", "The least direct gap changes by −27 meV when squeezed and by +29 meV when stretched, so its dE/d ln V is 1.40 eV and its dE/dP is −97.1 meV per GPa.", "Its elastic constants didn't settle whether the structure is mechanically stable, and these results are for it with its symmetry kept.", "The remaining notes are on the crystal's structure and ground state.", "Its volume ends 6% smaller than in the measured structure from which it began. The calculation leaves out thermal and zero-point expansion."]}, "run_times": {"this_property": ["r²SCAN+rVV10 relaxation in a fixed cell, 8 runs (60 atoms, 64 k-points): from 23 s (2 steps) to 1.9 min (11 steps) on 16 vCPUs (AMD EPYC), summing to 9.0 min.", "r²SCAN+rVV10 single point with band energies, 3 runs (60 atoms, 24 k-points, bands at 27 k-points): 15 to 21 s each on 16 vCPUs (AMD EPYC), summing to 56 s.", "Together these used 2.6 vCPU-hours."]}}